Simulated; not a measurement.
{"formula": "VTeS", "space_group": "R-3m", "property": "one free layer's structure and bands, and the energy to peel it off the crystal", "method": {"name": "r²SCAN+rVV10", "program": "dft", "known_error": "Layers with moments or a Hubbard U are all but untested against measurement, and in our tests of r²SCAN+rVV10 on others its exfoliation energies lay within the wide scatter of measurements for three crystals and 35% under the one measurement for a fourth, and of gapless layers only graphene has been compared, whose work function it put 0.3 eV too low."}, "notes": ["The layer is polar, so its work functions are for its lower face and then its upper one, by the heights in its structure.", "The layer's values leave out spin–orbit coupling.", "The free layer keeps the order of spins that it has within the crystal, and no other was tried.", "r²SCAN can give a metal moments that the real one lacks, so the layer's may be false, and so may the bands that it has with them.", "The crystal's spins or orbitals distort it. The bulk structure given here averages that out, but the layer keeps it, and its strain and contacts are counted from the distorted crystal.", "The shortest contact between the crystal's layers is S–S.", "The layer was relaxed with about 14 Å of vacuum between its images, keeping its symmetry, and wasn't tested for distortions or unstable vibrations. Its cell is converged to about 0.3% by its stress, with any steps made between relaxations in fixed cells.", "The space group and the ground state are the bulk crystal's, as are the sizes of the errors in the later notes, though their warnings about the method hold for the layer too.", "The remaining notes are on the crystal's structure and ground state.", "Without a U, r²SCAN+rVV10 can turn an insulating sulfide or selenide with moments into a metal, as r²SCAN did GaV₄S₈ in our tests, though most such metals had no gap in HSE06 either.", "r²SCAN+rVV10 can give a metal moments that are too large, or that the real one lacks, and can choose the wrong order."], "caution": "Some of these results are doubtful; see the notes after them.", "values": {"exfoliation_energy_meV_per_Å2": 21.4, "exfoliation_energy_meV_per_atom": 74, "layer_band_gap_eV": 0.0, "layer_states_at_fermi_level_per_eV_per_atom": 0.29, "layer_band_overlap_eV": 0.68, "layer_work_function_eV": [5.7, 4.86], "layer_step_in_vacuum_level_eV": 0.84, "layer_magnetic_order": "antiferromagnetic", "layer_thickness_between_outermost_nuclei_Å": 3.17, "layer_strain_when_freed_percent": {"least": 0.0, "greatest": 0.3}, "layer_spacing_in_the_crystal_Å": 6.43, "shortest_contact_between_layers_Å": 3.48}, "structure": {"free_layer": {"layer_group_in_its_standard_setting": "pm11", "cell": {"a": 3.437, "b": 12.145, "gamma": 90.0}, "columns": ["element", "x", "y", "height_Å", "moment_within_its_sphere_μB"], "atoms": [["V", 0.0, 0.0436, -0.344, 1.39], ["V", 0.0, 0.5436, -0.344, -1.39], ["V", 0.5, 0.2848, -0.336, 1.38], ["V", 0.5, 0.7848, -0.336, -1.38], ["Te", 0.5, 0.4566, 1.579, 0.06], ["Te", 0.5, 0.9566, 1.579, -0.06], ["Te", 0.0, 0.2064, 1.584, -0.15], ["Te", 0.0, 0.7064, 1.584, 0.15], ["S", 0.5, 0.1217, -1.584, -0.06], ["S", 0.5, 0.6217, -1.584, 0.06], ["S", 0.0, 0.3722, -1.488, -0.04], ["S", 0.0, 0.8722, -1.488, 0.04]], "relaxed_in": "r²SCAN+rVV10"}, "bulk_crystal": {"cell": {"a": 3.466, "c": 38.6}, "sites": [["V", "6c", 0, 0, 0.0692], ["Te", "6c", 0, 0, 0.2143], ["S", "6c", 0, 0, 0.3714]], "relaxed_in": "r²SCAN+rVV10", "starting_structure": "a calculated one from the Alexandria database"}}, "ground_state": {"method": "r²SCAN+rVV10", "program": "dft", "energy_above_hull_meV_per_atom": 151, "magnetic_order": "antiferromagnetic", "kind_of_order_is_decided_in_this_method": false}, "notes_on_the_results": {"notes": ["The layer's bands overlap only slightly, and the method makes gaps too narrow, so the real layer may have one.", "The cell given is the layer's magnetic one, with 2 times the area of its chemical cell.", "The remaining notes are on the crystal's structure and ground state.", "Another structure of this formula, one from Alexandria in space group C2/m, lies 45 meV per atom below the crystal.", "The magnetic order is undecided, since the lowest states are too close to rank with confidence.", "In its magnetic order, a distortion strains the crystal by up to 1.1% and shifts atoms by up to 0.05 Å, which is averaged out in the structure that is given."]}, "run_times": {"this_property": ["r²SCAN+rVV10 single point, 19 runs (spin-polarised): from 13 s (12 atoms, 80 k-points, cell with vacuum) to 6.1 min (24 atoms, 480 k-points) on 16 vCPUs, summing to 64 min.", "r²SCAN+rVV10 relaxation in a fixed cell, 4 runs (12 atoms, 80 k-points, spin-polarised, cell with vacuum): from 24 s to 41 s (both of those: 5 steps) on 16 vCPUs, summing to 2.3 min.", "r²SCAN+rVV10 single point with band energies, 2 runs (12 atoms, 80 k-points, spin-polarised, cell with vacuum): 35 s (bands at 20 k-points) and 77 s (bands at 109 k-points) on 16 vCPUs (Intel Xeon).", "Together these used 18 vCPU-hours."]}}